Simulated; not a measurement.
{"property": "core-level binding energies and their shifts (XPS)", "surface": "β-Si₃N₄(0001) with 6.0 NH₂ and 6.0 NH per nm²", "species": "What this step leaves on the surface.", "step": "First ligand exchange, on β-Si₃N₄(0001) with 6.0 NH₂ and 6.0 NH per nm²: Ti(NMe₂)₄ binds at N–H and loses NMe₂ as HNMe₂", "equation": "N–H* + Ti(NMe₂)₄ → N–Ti(NMe₂)₃* + HNMe₂", "notation": "A star marks what is bound to the surface. NMe₂ is dimethylamido.", "molecules": ["Ti(NMe₂)₄, tetrakis(dimethylamido)titanium (TDMAT)", "HNMe₂, dimethylamine"], "structure_from": "r²SCAN+rVV10 in our DFT code relaxed it, after a search with a learned potential. In that functional the step's energy is -0.36 eV, where a negative one is downhill. That doesn't show that the step occurs, and the product may have lower forms.", "series": ["Core levels after a step on several surfaces: Ti(NMe₂)₄ binds at X–H and loses NMe₂ as HNMe₂, changing the surface", "Core levels after a step on β-Si₃N₄(0001) with 6.0 NH₂ and 6.0 NH per nm²: M(NMe₂)₄ binds at N–H and loses NMe₂ as HNMe₂, changing the central atom M", "Core levels after a step on β-Si₃N₄(0001) with 6.0 NH₂ and 6.0 NH per nm²: TiL₄ binds at N–H and loses L as HL, changing the ligand L", "Core levels after a step on β-Si₃N₄(0001) with 6.0 NH₂ and 6.0 NH per nm²: a precursor of Ti binds at N–H and loses NMe₂ as HNMe₂, changing the rest of the precursor", "Core levels after a step on β-Si₃N₄(0001) with 6.0 NH₂ and 6.0 NH per nm²: Ti(NMe₂)₄ loses one NMe₂ after another, the first as it arrives from the gas, changing the number of ligands already lost"], "slab": "The slab was cut from the bulk crystal, with five atomic planes. Its lowest layers are held at the bulk's places, and their cut bonds are capped with H. Its top was annealed with the learned potential PET-MAD-S 1.6, and r²SCAN+rVV10 then chose among several forms. Here its cell has 45 Si, 72 N, 62 H, Ti and 6 C in all, on 1.50 nm², which makes 0.67 of the added species per nm². The crystal's own narrow channels run straight through the slab, to its held back.", "definition": "A binding energy is the energy that takes one electron out of that atom's core shell, with the other electrons relaxed and the nuclei held, as in the main line of an X-ray photoelectron spectrum (XPS). It counts from the clean face's vacuum level, with the substrate's own lines held where they are on the clean face, as spectra are aligned in practice. A measured spectrum counts from the sample's Fermi level, and so lies several eV lower, so it's the distances between the lines here, the substrate's included, that compare with one. A shift is this line less the other, so that a positive one is a higher binding energy. Its initial-state part is the change in the depth of the shell's Kohn–Sham level without a hole, and its final-state part is the rest, which is negative where the hole is better screened. Satellites, multiplets and vibrations are left out.", "method": "Plane-wave PAW DFT in VASP 6.6.1, in r²SCAN, HSE06 and PBEsol, all on that one structure, with a cutoff of 450 eV, real-space projectors, Gaussian smearing of 0.05 eV, the Γ point, and the Coulomb kernel cut off across the vacuum. The PAW files are Si_GW, N_GW, H, Ti_sv and C. Each energy is the difference of two self-consistent total energies, with and without the hole (ΔSCF). The hole is spherical and has no spin, and the rest of the core is frozen. The runs have no spin. The electron leaves the slab. Our own classical correction turns the thin slab, with a hole in every cell, into a thick solid with one hole. It treats the hole as a charge in a layered dielectric (after Komsa and Pasquarello, Phys. Rev. Lett. 110, 095505, 2013), whose permittivity is the slab's own answer to a field in r²SCAN. With a hole the bands' fillings are held, with few or no empty bands, so VASP's warnings of too few bands and of their order are expected. The energy is minimised until a step gains under 3 meV, or for at most 16 steps (twice, if those still gain over 30), in PBEsol from the ground state's orbitals, and then in each other functional from the last one's. That aims at the state which grows out of the ground state, though where the hole pulls an empty level down, electrons can drift into it. Charges are Bader's, from critic2, and count the hole's own. They're only a rough guide to a shift, since a hole makes its atom's basin swell, and the border between two atoms of one element moves easily. So a species' gain of Bader electrons overstates what the hole draws from the slab, most of all where its atom is bonded to the surface. A bond here is a distance within about 0.4 Å of the sum of two covalent radii.", "scale": "The calculation gives only differences, so each functional is made to match one measured line of each element, which no shift depends on: Ti 2p3/2 at 453.8 eV from the Fermi level in titanium (as given by the X-Ray Data Booklet), with HSE06 made to match r²SCAN on TiCl4 gas instead; N 1s at 405.52 eV in NH3 gas (as given by Jana and Herbert, 2023); C 1s at 290.84 eV in CH4 gas (as given by Wang and Chong, 2025); Si 2p3/2 at 107.1 eV in SiH4 gas (our estimate from the 107.3 eV that Ozaki et al., 2016 give for Si 2p, which we take for the doublet's centre). ", "known_errors": "Our lab check was on OH, water and small molecules on oxides, half of them on TiO₂. r²SCAN missed 14 measured shifts between two lines of one element in one sample by 0.30 eV on average, or 11% of their mean size (HSE06 by 0.31 eV and PBEsol by 0.29 eV), and by 1.1 at most, and had the right sign in 14 of the 14 of 0.2 eV or more. It missed 4 distances between lines of unlike elements by 0.34 eV on average, or 0.16% (HSE06 by 0.26 eV and PBEsol by 0.53 eV), and by 0.5 at most. That met our own marks. It had no case like this one, with such a species on this sort of substrate, so these values' errors may be larger. A transition metal's own line in a compound is less sure: r²SCAN missed 6 measured shifts of Ti, Cr, Fe and Co between gases by 0.45 eV on average, or 18% (HSE06 by 0.30 eV). The scale of Ti is set in a metallic crystal, and carries over to other materials less well. On such scales r²SCAN's binding energies of gases were off from measurements by -0.1 to +0.1 eV for Sn, -1.2 to -0.3 eV for Ti, -1.1 to -0.3 eV for Cr, +0.3 to +0.4 eV for Fe and +0.2 to +0.9 eV for Co (at most 0.3%), and no other element was tested. A distance between such a line and another element's has that error too, and shifts between like compounds should be surer. On the molecules by which we chose the PAW files, r²SCAN's shifts differed on average from those of all-electron PySCF, whose whole core relaxes, by 0.09 eV for Ti (3%; 3 molecules; 0.10 eV in the final-state part alone), 0.04 eV for N (1%; 8 molecules; 0.02 eV in the final-state part alone), 0.05 eV for C (1%; 10 molecules; 0.03 eV in the final-state part alone) and 0.18 eV for Si (7%; 6 molecules; 0.11 eV in the final-state part alone). In tests on a few insulators and semiconductors, a line moved by 0.03 eV on average and 0.16 at most with the holes twice as far apart, at the same coverage (21 holes, in PBEsol); by 0.03 eV on average and 0.10 at most with a thicker slab (9 holes, in PBEsol); by 0.01 eV on average and 0.08 at most with a finer k-mesh (15 holes, in PBEsol); by 0.03 eV on average and 0.13 at most with a cutoff of 600 eV and exact projectors (9 holes, in r²SCAN). Between our thin slabs of one compound, the distance of the substrate's own lines from each other varies by up to about 0.4 eV (0.7 in SrTiO₃). No shift of a surface species from a free molecule was checked against measurements, and such a one also has the error of the face's vacuum level. The lines are for this coverage, and include the field of the species in the other cells. In three PBEsol tests outside metals, a quarter of the coverage moved a line by 0.14 to 0.37 eV, or 14 to 27% of the species' change to the vacuum level. A line also depends on its structure: bonds 0.02 Å shorter moved one molecule's Hf 4f by 0.22 eV.", "substrate": {"about": "Its own lines are of a hole on one atom near the clean slab's middle, which is only 4 Å under its outermost atoms, moved by their initial-state shifts to the mean of that element's atoms there.", "binding_energy_eV": {"Si 2p3/2": {"r²SCAN": 104.67, "HSE06": 104.68, "PBEsol": 104.55}, "N 1s": {"r²SCAN": 400.42, "HSE06": 400.44, "PBEsol": 400.55}}, "standard_deviation_of_those_atoms'_levels_in_r²SCAN_eV": {"Si": 0.05, "N": 0.1}, "electronic_permittivity_in_the_slab's_middle_in_r²SCAN": 4.1, "change_of_the_vacuum_level_from_the_clean_face's_in_r²SCAN_eV": -0.03}, "lines": [{"line": "Ti 2p3/2", "atom": "Ti1", "which_is": "Ti in C6H18N3Ti, bonded to 3 N, and to N of the surface", "atoms_like_it_with_itself": 1, "bond_lengths_ang": {"N": [1.9, 1.91, 1.95], "surface N": [1.93]}, "height_over_the_clean_face's_outermost_heavy_atom_ang": 2.0, "doubt": "Its energy was slow to settle, probably as electrons drifted into a level that the hole pulls down. So every functional's value may include some or all of that transfer, and a measured line may be split, or lie higher. ", "binding_energy_eV": {"r²SCAN": 459.99, "HSE06": 460.01, "PBEsol": 459.69}, "shifts": [{"from": "free Ti(NMe2)4's Ti bonded to 4 N", "eV": {"r²SCAN": -0.58, "HSE06": -0.55, "PBEsol": -0.62}, "initial-state_part_in_r²SCAN_eV": 0.27, "final-state_part_in_r²SCAN_eV": -0.85}], "in_r²SCAN": {"bader_charge_without_and_with_the_hole_e": [2.05, 1.77], "species'_gain_of_bader_electrons_with_the_hole": 0.38, "correction_for_the_hole's_images_already_included_eV": 2.44}}, {"line": "N 1s", "atom": "N2", "which_is": "N in C6H18N3Ti, bonded to 2 C and Ti", "atoms_like_it_with_itself": 3, "bond_lengths_ang": {"C": [1.44, 1.44], "Ti": [1.91]}, "height_over_the_clean_face's_outermost_heavy_atom_ang": 2.8, "binding_energy_eV": {"r²SCAN": 402.05, "HSE06": 402.11, "PBEsol": 402.2}, "shifts": [{"from": "the substrate's own line", "eV": {"r²SCAN": 1.63, "HSE06": 1.67, "PBEsol": 1.65}, "initial-state_part_in_r²SCAN_eV": 1.44, "final-state_part_in_r²SCAN_eV": 0.19}, {"from": "free Ti(NMe2)4's N bonded to 2 C and Ti", "eV": {"r²SCAN": -0.78, "HSE06": -0.79, "PBEsol": -0.8}, "initial-state_part_in_r²SCAN_eV": 0.02, "final-state_part_in_r²SCAN_eV": -0.8}], "in_r²SCAN": {"bader_charge_without_and_with_the_hole_e": [-1.25, -1.19], "species'_gain_of_bader_electrons_with_the_hole": 0.16, "range_of_the_like_atoms'_initial-state_shifts_from_this_one_eV": [-0.15, 0.29], "correction_for_the_hole's_images_already_included_eV": 2.5}}, {"line": "C 1s", "atom": "C3", "which_is": "C in C6H18N3Ti, bonded to 3 H and N", "atoms_like_it_with_itself": 6, "bond_lengths_ang": {"H": [1.09, 1.1, 1.1], "N": [1.45]}, "height_over_the_clean_face's_outermost_heavy_atom_ang": 3.2, "binding_energy_eV": {"r²SCAN": 289.93, "HSE06": 289.95, "PBEsol": 289.89}, "shifts": [{"from": "free Ti(NMe2)4's C bonded to 3 H and N (the mean of 8 such atoms, at 290.83 eV in r²SCAN, which lie from 290.77 to 290.88)", "eV": {"r²SCAN": -0.9, "HSE06": -0.9, "PBEsol": -0.91}, "initial-state_part_in_r²SCAN_eV": -0.11, "final-state_part_in_r²SCAN_eV": -0.79}], "in_r²SCAN": {"bader_charge_without_and_with_the_hole_e": [0.39, -0.76], "species'_gain_of_bader_electrons_with_the_hole": 0.12, "range_of_the_like_atoms'_initial-state_shifts_from_this_one_eV": [-0.05, 0.36], "correction_for_the_hole's_images_already_included_eV": 2.55}}, {"line": "N 1s", "atom": "N4", "which_is": "surface N bonded to H and Si, and to Ti of the species", "atoms_like_it_with_itself": 1, "bond_lengths_ang": {"H": [1.02], "Si": [1.72], "species Ti": [1.93]}, "hydrogen_bonds": ["donated to N, 2.14 Å from the H"], "height_over_the_clean_face's_outermost_heavy_atom_ang": 0.1, "binding_energy_eV": {"r²SCAN": 400.55, "HSE06": 400.58, "PBEsol": 400.64}, "shifts": [{"from": "the substrate's own line", "eV": {"r²SCAN": 0.13, "HSE06": 0.14, "PBEsol": 0.09}, "initial-state_part_in_r²SCAN_eV": 0.25, "final-state_part_in_r²SCAN_eV": -0.12}], "in_r²SCAN": {"bader_charge_without_and_with_the_hole_e": [-1.76, -1.46], "correction_for_the_hole's_images_already_included_eV": 2.28}}], "agreement_of_the_functionals": {"shifts_whose_sign_they_agree_on": 4, "shifts_whose_sign_they_disagree_on": 0, "other_shifts_within_0.1_eV_of_zero_in_one_or_more": 1, "their_mean_span": "0.04 eV, or 5% of the shifts' mean size"}, "clean_face's_top_atoms'_binding_energies_in_r²SCAN_eV": ["N bonded to 2 H and Si, 0.0 Å deep: 402.16", "N bonded to H and 2 Si, 1.5 Å deep: 400.95", "N bonded to 3 Si, 1.2 Å deep: 400.59", "N bonded to 3 Si, 2.9 Å deep: 400.64"], "structure": {"about": "In Å, with z along the outward normal. The atoms with lines are numbered, and the rest of the species and the slab's nearest atoms follow.", "cell_ang": [[13.158, 0.0, 0.0], [-6.579, 11.395, 0.0], [0.0, 0.0, 24.0]], "atoms": ["Ti1 0.00 0.00 0.00", "N2 0.11 -1.73 0.81", "C3 1.46 2.35 1.27", "N4 0.04 -0.45 -1.88", "C 2.84 0.56 0.50", "N 1.51 1.13 0.49", "H 3.58 1.27 0.09", "H 3.17 0.31 1.52", "H 2.89 -0.35 -0.10", "H 1.67 2.17 2.33", "H 0.47 2.81 1.20", "H 2.20 3.08 0.92", "C 1.15 -2.64 0.38", "C -0.78 -2.35 1.76", "H 1.77 -2.21 -0.41", "H 0.70 -3.55 -0.04", "H 1.81 -2.94 1.21", "H -0.25 -2.65 2.68", "H -1.59 -1.69 2.03", "H -1.22 -3.27 1.34", "C -2.86 1.31 0.34", "N -1.55 0.84 0.71", "C -1.35 0.96 2.15", "H -3.01 1.28 -0.74", "H -3.65 0.70 0.81", "H -3.02 2.35 0.67", "H -0.37 0.55 2.45", "H -1.38 2.00 2.48", "H -2.12 0.41 2.71", "H -0.17 -1.45 -1.99", "Si -0.32 0.37 -3.35", "H 2.06 2.63 -1.15", "H -2.36 1.26 -2.80", "H -3.07 -0.59 -1.86", "H 2.15 -4.91 -1.12", "H 4.24 0.21 -1.87", "H -1.20 -4.58 -1.12", "H 2.33 -0.04 -2.76", "H -1.19 3.00 -1.13", "H 1.11 -3.00 -2.78", "N -4.06 -0.75 -1.98", "N -1.68 3.26 -1.97", "H 5.39 -0.74 -1.13", "N 4.88 -0.56 -1.98", "N 0.35 1.95 -3.23", "H 3.46 3.26 -1.83", "H -4.48 -1.09 -1.12", "N -2.01 0.59 -3.48", "N 2.54 -4.55 -1.98", "N 2.48 3.07 -1.97", "N 0.10 -0.48 -4.82", "N 0.34 -2.93 -3.45", "H -2.34 4.00 -1.82"]}, "run_times": ["the ground state of a slab in VASP, in PBEsol and then r²SCAN and then HSE06, with its answer to a field (186 atoms): 2,470 s on 16 vCPUs (AMD EPYC).", "a core hole of a slab in VASP, in PBEsol and then r²SCAN and then HSE06, 4 runs (186 atoms): 852 to 1,152 s each on 16 vCPUs (AMD EPYC, Intel Xeon)."]}